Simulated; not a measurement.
{"formula": "Rh2CrSi", "space_group": "Cmcm", "property": "magnetic ground state among collinear orders", "method": {"name": "r²SCAN", "program": "dft", "known_error": "On metals of V to Ni other than oxides and halides in our tests, it told rightly whether a magnet has a net moment or is an antiferromagnet in 82 of 96, made strong magnets' net moments 14% too large on average, and gave moments to 13 of 22 that have no magnetic order. Its competing phases and elements may have used any of our builds. Put on one zero, their energies agreed within 0.13 meV per atom in nine of ten, but about one magnetic run in fifty ended in another state."}, "notes": ["The moments are spins alone, and a site's is that within a sphere whose radius is about 0.4 of its atom's shortest bond.", "r²SCAN puts the magnetic metals Cr, Fe and Co too low in energy beside many of their compounds, so one that has been made can seem unstable, most of all where that element is among its competing phases.", "Plain r²SCAN's moments in the antiferromagnetic metals that we tested were about right where the measured ones are large, but 1 to 2 μB too high where those are about 2 μB or less. Plain r²SCAN also gives moments, small or large, to many metals that have no magnetic order."], "caution": "Some of these results are doubtful; see the notes after them.", "values": {"magnetic_order": "antiferromagnetic", "kind_of_order_is_decided_in_this_method": true, "net_moment_μB_per_formula_unit": 0.0, "site_moments_μB": {"Rh": [0.04, -0.04], "Cr": [2.97, -2.97]}, "list_of_orders": [{"order": "the ground state's order (spins opposed in all of the Cr–Cr pairs at 2.88 Å and none at 3.59 Å)", "energy_meV_per_magnetic_atom": -183}, {"order": "spins opposed in all of the Cr–Cr pairs at 2.88 Å and half at 3.59 Å", "energy_meV_per_magnetic_atom": -141}, {"order": "spins opposed in half of the Cr–Cr pairs at 2.88 Å and none at 3.59 Å", "energy_meV_per_magnetic_atom": -111}, {"order": "spins opposed in all of the Cr–Cr pairs at 2.88 Å and all at 3.59 Å", "energy_meV_per_magnetic_atom": -87}, {"order": "parallel spins", "energy_meV_per_magnetic_atom": 0}]}, "structure": {"cell": {"a": 2.853, "b": 10.57, "c": 7.092}, "sites": [["Rh", "8f", 0, 0.1311, 0.0446], ["Cr", "4c", 0, 0.4706, 0.25], ["Si", "4c", 0, 0.7552, 0.25]], "relaxed_in": "r²SCAN", "starting_structure": "a calculated one from the Alexandria database"}, "ground_state": {"method": "r²SCAN", "program": "dft", "energy_above_hull_meV_per_atom": 11}, "notes_on_the_results": {"notes": ["By their coarse meshes of k-points, the list's energies can be several meV off.", "The crystal lies 11 meV per atom above another structure of this formula, one built by analogy with a form of Rh₂CrSn, in space group I4/mmm.", "Spins are opposed in all of the Cr–Cr pairs at 2.85 Å and in none at 3.60 Å. The spins form alternating (110) layers, 2.8 Å apart.", "This is the lowest state found from 12 collinear starts. The list's distances and energies, per Cr, are from rougher runs with fewer k-points, on the structure relaxed from parallel spins. With the two compared states relaxed and with the full k-points, this state lies 191 meV per Cr below parallel spins. The list leaves out further states, from −58 up.", "In its magnetic order, a distortion strains the crystal by up to 0.3% and shifts atoms by up to 0.01 Å, which is averaged out in the structure that is given."]}}